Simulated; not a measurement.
{"subject": "Zn₂SnO₄ with Ti on 12.5% of the Sn sites (1.5×10²¹ cm⁻³)", "series": ["Dopants on 12.5% of the Sn sites of Zn₂SnO₄ (1.5×10²¹ cm⁻³)", "Ti on Sn in Zn₂SnO₄"], "host": {"name": "Zn₂SnO₄", "space_group": "P4_122", "conventional_vectors_ang": {"a": [6.133, 0.0, 0.0], "b": [0.0, 6.133, 0.0], "c": [0.0, 0.0, 8.615]}, "about": "Its lattice was relaxed beforehand in our DFT code, with r²SCAN. It's an inverse spinel with its octahedral Zn and Sn ordered.", "conduction_edge_at": "Γ", "valence_edge_at": "0.56 of the way from Γ to Z"}, "cell": {"about": "One neutral dopant in a periodic cell with the undoped lattice, so the dopants form an ordered array, all of them substitutional, with no pairs, clusters or compensating defects. It doesn't show whether so much can be dissolved, or how much of it would be active in a real sample. In particular, one neutral dopant can't form a negative DX centre by taking another's electron.", "formula": "Zn16Sn7O32Ti", "nearest_dopants_apart_ang": 8.7, "vectors_ang": [[6.133, 6.133, 0.0], [-6.133, 6.133, 0.0], [0.0, 6.133, 8.615]]}, "structure": {"method": "r²SCAN in VASP 6.6.1 (our patched build), on a k-mesh of 3×3×3, through Γ, with our own optimiser. PBEsol first relaxed 6 starts with no symmetry in a cell of 56 atoms: the dopant on its site, with its neighbours moved out or in, with a bond broken in either of two ways, and shaken. r²SCAN then relaxed the lowest few there, each with the symmetry that it nearly had, and the best once more with no symmetry and a bond stretched. A form with less symmetry is taken only if it's lower by about 0.03 eV. In r²SCAN, a dopant whose valence differs from the replaced atom's began with a moment, and unless one is given lost it, or was lower without it. A hybrid's own relaxation, which wasn't run, might trap a carrier that this leaves free.", "site": "Sn site, beside 6 O", "point_group": "2", "keeps_the_site's_symmetry": true, "dopant's_move_ang": 0.1, "bonds_ang": ["O 1.876", "O 1.876", "O 1.998", "O 1.998", "O 2.132", "O 2.132"], "the_replaced_atom's_bonds_ang": ["O 2.035", "O 2.035", "O 2.080", "O 2.080", "O 2.112", "O 2.112"], "atoms_near_the_dopant_ang": ["Ti 0.000 0.000 0.000", "O 1.407 -1.240 -0.009", "O -1.407 -1.240 0.010", "O 0.102 0.240 1.981", "O -0.102 0.240 -1.981", "O 1.453 1.559 0.062", "O -1.453 1.559 -0.062", "Zn 1.650 -1.327 2.150", "Zn -1.651 -1.327 -2.150", "Zn -3.029 0.074 0.021", "Zn 3.029 0.074 -0.021", "Sn 1.596 1.728 2.107", "Sn -1.596 1.728 -2.107", "Zn 1.511 -2.907 -1.090", "Zn -1.511 -2.907 1.090", "Zn -1.495 0.214 3.210", "Zn 1.495 0.214 -3.210", "O 2.976 0.218 2.080", "O -2.976 0.218 -2.080", "O -0.142 -2.901 -2.243", "O 0.142 -2.901 2.243", "Zn -1.521 3.216 1.050", "Zn 1.521 3.216 -1.050", "O 3.130 0.230 -2.103", "O -3.130 0.230 2.103", "O 0.129 3.232 2.225", "O -0.129 3.232 -2.224"]}, "lattice_strain": {"method": "r²SCAN in VASP 6.6.1 (our patched build): the doped cell's stress, less the undoped cell's and corrected for the plane waves' cutoff and the forces left on its atoms, over the host's stiffness. This is the strain that would free the cell, to first order, averaged over the dopant's orientations. It includes the free carriers' own effect. The bands below are at the undoped lattice, and the gap's further change is the undoped host's under this strain, in r²SCAN.", "known_error": "Against measured lattices, for 17 dopants in Si, Ge, diamond, GaAs, GaSb and two oxides, the median error in the strain over the dopants' density was 0.25 Å³, or 9%, with every sign right, which passed our check. In those oxides, Nb's in SrTiO₃ was 1% too large, and Sn's in In₂O₃ 37% too small. It has no layered host.", "mean_linear_strain_percent": -0.268, "by_axis_percent": {"across c": -0.245, "along c": -0.314}, "linear_strain_over_the_dopants'_density_ang3": -1.73, "gap's_further_change_eV": 0.035}, "bands": {"method": "Each method is a self-consistent run in VASP 6.6.1 (our patched build) on the structure above, with a Gaussian smearing of 0.08 eV and no spin–orbit coupling. Our own script unfolds its orbitals by projecting them on the host's Bloch states. A doped cell's band edge is where most of the weight of the host's edge state has gone, so the dopant's own states may lie in the gap beyond it. Where the dopant splits degenerate states, an edge or valley is the mean of those that fold onto one k-point of the cell. Changes are from the same cell with no dopant, and an edge's own shift is against the mean potential at the cores of the host's atoms beyond the dopant's neighbours. A share on an atom is that of the weight within all the atoms' spheres. Carriers count as free where over half of their orbital (or 35%, if that gives a whole number of them) lies on the host's few states nearest the edge, or nearly all on its nearest dozen, and the edge itself holds some. Two filled orbitals that share one such state evenly count as one. The plane waves reach 430 eV, with the PAW files O_GW, Sn_d, Ti_sv and Zn_GW. The array folds host states near the conduction edge onto each other, and the dopant's self-consistent potential mixes them. The scattering potential is the root-mean-square matrix element between those that first become nearly level, about 1.69 eV from the edge and 0.81 Å⁻¹ apart, times the cell's volume. Where a second band is nearly level at the same wavevector, the mean includes the element with it too, which may be zero by symmetry. In the Born approximation the rate of scattering between them goes as its square. It isn't a mobility, and says nothing of scattering between other states. It's left out where the dopant mixes them strongly with further levels. Levels are from the doped cell's valence edge, and their ranges are over the k-points that were run. The dopant's own are the states with over a quarter of their weight on it, within the energies that were looked at.", "known_error": "It missed our check on the differences between one host's dopants. In our tests on F in ZnO and Al in Si, a cutoff of 620 eV with finer grids moved the meta-GGAs' change of gap, Fermi level and mass by at most 1%. For Al in 54 atoms of Si, a finer k-mesh moved HSE06's by 3%, 1% and under 1%. The array's shape matters. For 147 dopants in two shapes of cell, scaled to one concentration, r²SCAN's change of gap differed by a median of 0.012 eV (28% of it), and for one in ten by over 0.04 eV, or more than its own size.", "HSE06, a screened hybrid": {"k_mesh": "2×2×2, shifted off Γ", "spin": "It was run without spin.", "outcome": "It gives no free carriers.", "undoped_gap_eV": 3.226, "gap_change_eV": 0.159, "conduction_edge": {"shift_eV": 0.164, "weight_kept_percent": 95, "on_the_dopant_percent": 0.6}, "valence_edge": {"shift_eV": 0.005, "weight_kept_percent": 98, "on_the_dopant_percent": 0.2, "split_between": [{"shift_eV": -0.078, "weight_percent": 8}, {"shift_eV": -0.001, "weight_percent": 72}, {"shift_eV": 0.078, "weight_percent": 17}]}, "gap_between_the_cell's_filled_and_empty_bands_at_the_k_points_run_eV": 3.313, "dopant's_own_levels": [{"shell": "d", "lies": "in the conduction band", "mean_eV": 4.91, "range_eV": [4.7, 5.07], "filled_percent": 0, "on_the_dopant_percent": 76}], "energies_looked_at_eV": [-1.1, 6.9], "notes": ["The cell's own gap is narrower than that between these edges, since other states lie between them."]}, "r²SCAN, a meta-GGA": {"k_mesh": "4×4×4, shifted off Γ", "spin": "It was run without spin.", "outcome": "It gives no free carriers.", "undoped_gap_eV": 2.006, "gap_change_eV": 0.169, "conduction_edge": {"shift_eV": 0.165, "weight_kept_percent": 95, "on_the_dopant_percent": 0.7}, "valence_edge": {"shift_eV": -0.004, "weight_kept_percent": 98, "on_the_dopant_percent": 0.2, "split_between": [{"shift_eV": -0.011, "weight_percent": 71}, {"shift_eV": 0.057, "weight_percent": 20}]}, "gap_between_the_cell's_filled_and_empty_bands_at_the_k_points_run_eV": 2.113, "dopant's_own_levels": [{"shell": "d", "lies": "in the conduction band", "mean_eV": 3.5, "range_eV": [3.3, 3.84], "filled_percent": 0, "on_the_dopant_percent": 78}, {"shell": "d", "lies": "in the conduction band", "mean_eV": 5.66, "range_eV": [5.23, 6.05], "filled_percent": 0, "on_the_dopant_percent": 42}], "energies_looked_at_eV": [-1.1, 5.7], "notes": ["The cell's own gap is narrower than that between these edges, since other states lie between them."]}, "TASK, a meta-GGA made for band gaps": {"k_mesh": "4×4×4, shifted off Γ", "spin": "It was run without spin.", "outcome": "It gives no free carriers.", "undoped_gap_eV": 2.892, "gap_change_eV": 0.172, "conduction_edge": {"shift_eV": 0.165, "weight_kept_percent": 95, "on_the_dopant_percent": 0.8}, "valence_edge": {"shift_eV": -0.007, "weight_kept_percent": 98, "on_the_dopant_percent": 0.1, "split_between": [{"shift_eV": -0.014, "weight_percent": 70}, {"shift_eV": 0.054, "weight_percent": 22}]}, "gap_between_the_cell's_filled_and_empty_bands_at_the_k_points_run_eV": 3.001, "conduction_band_at_the_level_that_one_electron_for_each_dopant_would_reach": {"slope_over_the_undoped_band's": 0.95, "with_only_the_seven_nearest_put_down_to_the_array": 0.94, "with_the_array's_own_slowing": 0.9, "weight_kept_percent": 85, "on_the_dopant_percent": 9.0, "mostly_in_its_shell": "d", "on_the_replaced_atom_when_undoped_percent": 3.1}, "scattering_potential_for_electrons_eV_ang3": 59.0, "dopant's_own_levels": [{"shell": "d", "lies": "in the conduction band", "mean_eV": 3.86, "range_eV": [3.67, 4.05], "filled_percent": 0, "on_the_dopant_percent": 82}, {"shell": "d", "lies": "in the conduction band", "mean_eV": 6.1, "range_eV": [5.83, 6.54], "filled_percent": 0, "on_the_dopant_percent": 47}], "energies_looked_at_eV": [-1.1, 6.6], "notes": ["The cell's own gap is narrower than that between these edges, since other states lie between them."]}, "LAK, a meta-GGA made for gaps and bonding": {"k_mesh": "4×4×4, shifted off Γ", "spin": "It was run without spin.", "outcome": "It gives no free carriers.", "undoped_gap_eV": 2.263, "gap_change_eV": 0.161, "conduction_edge": {"shift_eV": 0.157, "weight_kept_percent": 95, "on_the_dopant_percent": 0.7}, "valence_edge": {"shift_eV": -0.004, "weight_kept_percent": 98, "on_the_dopant_percent": 0.2, "split_between": [{"shift_eV": -0.01, "weight_percent": 71}, {"shift_eV": 0.057, "weight_percent": 20}]}, "gap_between_the_cell's_filled_and_empty_bands_at_the_k_points_run_eV": 2.363, "scattering_potential_for_electrons_eV_ang3": 49.0, "dopant's_own_levels": [{"shell": "d", "lies": "in the conduction band", "mean_eV": 3.67, "range_eV": [3.48, 3.94], "filled_percent": 0, "on_the_dopant_percent": 81}, {"shell": "d", "lies": "in the conduction band", "mean_eV": 5.78, "range_eV": [5.38, 6.22], "filled_percent": 0, "on_the_dopant_percent": 44}], "energies_looked_at_eV": [-1.1, 5.9], "notes": ["The cell's own gap is narrower than that between these edges, since other states lie between them."]}, "agreement": "The methods agree on the number of free carriers. At the undoped lattice the gap widens in HSE06, r²SCAN, TASK and LAK."}, "run_times": ["PBEsol relaxation of a doped cell in VASP, 6 runs (56 atoms): 224 to 760 s each on 8 vCPUs (AMD EPYC, Intel Xeon).", "r²SCAN relaxation of a doped cell in VASP, 2 runs (56 atoms): 577 to 1,465 s each on 32 vCPUs (AMD EPYC).", "r²SCAN stress of the doped cell in VASP (56 atoms): 1,762 s on 32 vCPUs (Intel Xeon).", "r²SCAN stress of the undoped cell in VASP (56 atoms): 788 s on 32 vCPUs (AMD EPYC).", "r²SCAN bands of the doped cell in VASP (56 atoms): 2,056 s on 32 vCPUs (AMD EPYC).", "r²SCAN bands of the undoped cell in VASP (56 atoms): 653 s on 32 vCPUs (AMD EPYC).", "TASK bands of the doped cell in VASP (56 atoms): 747 s on 32 vCPUs (AMD EPYC).", "TASK bands of the undoped cell in VASP (56 atoms): 487 s on 32 vCPUs (AMD EPYC).", "LAK bands of the doped cell in VASP (56 atoms): 602 s on 32 vCPUs (AMD EPYC).", "LAK bands of the undoped cell in VASP (56 atoms): 460 s on 32 vCPUs (AMD EPYC).", "HSE06 bands of the doped cell in VASP (56 atoms): 3,706 s on 32 vCPUs (Intel Xeon).", "HSE06 bands of the undoped cell in VASP (56 atoms): 4,533 s on 32 vCPUs (AMD EPYC)."]}